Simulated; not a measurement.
{"material": "amorphous Al₀.₆La₀.₄O₀.₉₁N₀.₃₉ on GaN", "family": "amorphous insulators on GaN and silicon carbide", "design": {"channel": "GaN", "host": "Al", "guest": "La", "share": 0.4, "nitrogen": 0.3}, "what": "one periodic stack of amorphous Al₀.₆La₀.₄O₀.₉₁N₀.₃₉ and GaN(0001), with two interfaces", "formula": "Al30Ga120La20H18N142O51", "method": "Quenched from the melt with the learned potential PET-MAD, and partly relaxed in r²SCAN with the channel's inner planes held. The barriers use this stack's line-up, HSE06 edges for the channel, and dielectric-dependent PBE0 edges for the vibrating glass. The channel is two mirrored halves, whose backs are capped with hydrogen and face each other across a gap.", "check_against_measurements": {"summary": "Barriers for holes were compared with 18 photoemission values from three groups, mostly of simple oxides on GaN. A change of insulator within one group's values was 0.63 eV off, against 1.03 eV for predicting no change, but among the metal oxides alone it was hardly better than predicting no change. Barriers for electrons failed the same check (1.6 eV off, no better than no change), and oxynitrides, the interface's own dipole and the other properties are unchecked.", "properties": {"barrier for holes": {"bar": "missed, with an error in a change of 0.63 eV, where 0.5 was allowed and predicting no change gives 1.03", "least_change_taken_as_resolved": "0.65 eV"}}, "failed": {"barrier for electrons": "an error in a change of 1.63 eV, against a bar of 0.50 and 1.60 for predicting no change"}}, "known_limit": "Against 12 measured cases on GaN and SiC, ten of this method's conduction edges were within about 0.8 eV, as often high as low. MgO's was about 3 eV too low, and that of an oxide of Al and Ti 1.5 eV too high. So a change in the barrier for electrons between insulators was no better than predicting none.", "caveats": ["By our own rule, a cell is partly crystallised if its cations' strongest Bragg peak is over half a perfect crystal's. Glassy ones have 0.15 to 0.4 of it, and some lie between.", "The hybrid's gaps of these glasses can miss those of real films by about 2 eV either way. Silica's is 9.9 eV against a measured 8.9 (Afanas'ev and Stesmans, 2000), and MgO's barriers on GaN are 2.3 eV for holes and 0.1 for electrons, against a measured 1.2 and 2.8 (Supardan and colleagues, 2019)."], "against_photoemission": "This very pair wasn't compared. In the check's Al₂O₃ on GaN, the insulator's conduction edge over the channel's valence edge is 0.13 eV above the median of 3 series of measurements (whose values span 0.8 eV), and the barrier for holes is within 0.1 eV of the median of 2 series of measurements (whose values span 0.8 eV). In the check's Al₀.₆₄Ti₀.₃₆O₁.₆₈ on GaN, the insulator's conduction edge over the channel's valence edge is 1.55 eV above one group's measured value, and the barrier for holes is 0.66 eV above one group's measured value. Nitrogen moves the valence edge, and this design may miss by another amount.", "quench_ps": 13.8, "partly_crystallised": false, "strongest_bragg_peak_of_the_cations": 0.251, "barriers_ev": {"electrons": 1.657, "holes": -0.436}, "r2scan_gap_at_one_k_point_ev": 1.366, "largest_force_left_ev_angstrom": 0.124, "structure_from_learned_potential": {"lattice_angstrom": [[9.567, 5.524, 0.0], [-9.567, 5.524, 0.0], [0.0, 0.0, 46.682]], "sites_fractional": [["Ga", 0.0029, 0.5014, 0.6037], ["Ga", 0.1694, 0.8404, 0.6008], ["Ga", 0.9999, 0.0021, 0.5996], ["Ga", 0.1627, 0.3314, 0.5934], ["Ga", 0.332, 0.6674, 0.592], ["Ga", 0.3358, 0.1766, 0.602], ["Ga", 0.5034, 0.5089, 0.6014], ["Ga", 0.6761, 0.8374, 0.6012], ["Ga", 0.4993, 0.0004, 0.6016], ["Ga", 0.6642, 0.3273, 0.6042], ["Ga", 0.8376, 0.6645, 0.5996], ["Ga", 0.834, 0.1703, 0.6043], ["N", 0.1667, 0.6708, 0.5871], ["N", 0.3345, 0.0068, 0.5879], ["N", 0.1663, 0.1672, 0.5862], ["N", 0.3318, 0.4992, 0.5862], ["N", 0.5038, 0.8321, 0.5881], ["N", 0.5037, 0.3408, 0.5883], ["N", 0.6724, 0.6703, 0.5871], ["N", 0.8348, 0.0059, 0.5872], ["N", 0.6657, 0.1642, 0.5875], ["N", 0.8329, 0.4955, 0.5881], ["N", 0.0016, 0.835, 0.5863], ["N", 0.0004, 0.3378, 0.5868], ["Ga", 0.1633, 0.6666, 0.5446], ["Ga", 0.3338, 0.0012, 0.5458], ["Ga", 0.1668, 0.1647, 0.5442], ["Ga", 0.3346, 0.499, 0.5433], ["Ga", 0.5036, 0.8364, 0.5447], ["Ga", 0.5017, 0.3341, 0.5463], ["Ga", 0.668, 0.6674, 0.5453], ["Ga", 0.8337, 0.0019, 0.5456], ["Ga", 0.6672, 0.1673, 0.5462], ["Ga", 0.8321, 0.4982, 0.5462], ["Ga", 0.9998, 0.8332, 0.545], ["Ga", 0.9973, 0.3335, 0.5449], ["N", 0.0, 0.5, 0.5317], ["N", 0.1667, 0.8333, 0.5317], ["N", 0.0, 0.0, 0.5317], ["N", 0.1667, 0.3333, 0.5317], ["N", 0.3333, 0.6667, 0.5317], ["N", 0.3333, 0.1667, 0.5317], ["N", 0.5, 0.5, 0.5317], ["N", 0.6667, 0.8333, 0.5317], ["N", 0.5, 0.0, 0.5317], ["N", 0.6667, 0.3333, 0.5317], ["N", 0.8333, 0.6667, 0.5317], ["N", 0.8333, 0.1667, 0.5317], ["Ga", 0.0, 0.5, 0.4898], ["Ga", 0.1667, 0.8333, 0.4898], ["Ga", 0.0, 0.0, 0.4898], ["Ga", 0.1667, 0.3333, 0.4898], ["Ga", 0.3333, 0.6667, 0.4898], ["Ga", 0.3333, 0.1667, 0.4898], ["Ga", 0.5, 0.5, 0.4898], ["Ga", 0.6667, 0.8333, 0.4898], ["Ga", 0.5, 0.0, 0.4898], ["Ga", 0.6667, 0.3333, 0.4898], ["Ga", 0.8333, 0.6667, 0.4898], ["Ga", 0.8333, 0.1667, 0.4898], ["N", 0.1667, 0.6667, 0.4761], ["N", 0.3333, 1.0, 0.4761], ["N", 0.1667, 0.1667, 0.4761], ["N", 0.3333, 0.5, 0.4761], ["N", 0.5, 0.8333, 0.4761], ["N", 0.5, 0.3333, 0.4761], ["N", 0.6667, 0.6667, 0.4761], ["N", 0.8333, 1.0, 0.4761], ["N", 0.6667, 0.1667, 0.4761], ["N", 0.8333, 0.5, 0.4761], ["N", 0.0, 0.8333, 0.4761], ["N", 1.0, 0.3333, 0.4761], ["Ga", 0.1667, 0.6667, 0.4341], ["Ga", 0.3333, 1.0, 0.4341], ["Ga", 0.1667, 0.1667, 0.4341], ["Ga", 0.3333, 0.5, 0.4341], ["Ga", 0.5, 0.8333, 0.4341], ["Ga", 0.5, 0.3333, 0.4341], ["Ga", 0.6667, 0.6667, 0.4341], ["Ga", 0.8333, 1.0, 0.4341], ["Ga", 0.6667, 0.1667, 0.4341], ["Ga", 0.8333, 0.5, 0.4341], ["Ga", 0.0, 0.8333, 0.4341], ["Ga", 1.0, 0.3333, 0.4341], ["N", 0.0, 0.5, 0.4204], ["N", 0.1667, 0.8333, 0.4204], ["N", 0.0, 0.0, 0.4204], ["N", 0.1667, 0.3333, 0.4204], ["N", 0.3333, 0.6667, 0.4204], ["N", 0.3333, 0.1667, 0.4204], ["N", 0.5, 0.5, 0.4204], ["N", 0.6667, 0.8333, 0.4204], ["N", 0.5, 0.0, 0.4204], ["N", 0.6667, 0.3333, 0.4204], ["N", 0.8333, 0.6667, 0.4204], ["N", 0.8333, 0.1667, 0.4204], ["Ga", 0.0, 0.5, 0.3785], ["Ga", 0.1667, 0.8333, 0.3785], ["Ga", 0.0, 0.0, 0.3785], ["Ga", 0.1667, 0.3333, 0.3785], ["Ga", 0.3333, 0.6667, 0.3785], ["Ga", 0.3333, 0.1667, 0.3785], ["Ga", 0.5, 0.5, 0.3785], ["Ga", 0.6667, 0.8333, 0.3785], ["Ga", 0.5, 0.0, 0.3785], ["Ga", 0.6667, 0.3333, 0.3785], ["Ga", 0.8333, 0.6667, 0.3785], ["Ga", 0.8333, 0.1667, 0.3785], ["N", 0.1667, 0.6667, 0.3648], ["N", 0.3333, 1.0, 0.3648], ["N", 0.1667, 0.1667, 0.3648], ["N", 0.3333, 0.5, 0.3648], ["N", 0.5, 0.8333, 0.3648], ["N", 0.5, 0.3333, 0.3648], ["N", 0.6667, 0.6667, 0.3648], ["N", 0.8333, 1.0, 0.3648], ["N", 0.6667, 0.1667, 0.3648], ["N", 0.8333, 0.5, 0.3648], ["N", 0.0, 0.8333, 0.3648], ["N", 1.0, 0.3333, 0.3648], ["H", 0.3333, 1.0, 0.3429], ["H", 0.1667, 0.1667, 0.3429], ["H", 0.3333, 0.5, 0.3429], ["H", 0.5, 0.8333, 0.3429], ["H", 0.6667, 0.6667, 0.3429], ["H", 0.6667, 0.1667, 0.3429], ["H", 0.8333, 0.5, 0.3429], ["H", 0.0, 0.8333, 0.3429], ["H", 1.0, 0.3333, 0.3429], ["Ga", 0.0017, 0.4978, 0.0013], ["Ga", 0.167, 0.8297, 0.0009], ["Ga", 0.9996, 0.9953, 0.0006], ["Ga", 0.1669, 0.331, 0.0026], ["Ga", 0.3375, 0.6674, 0.999], ["Ga", 0.3292, 0.1636, 0.9979], ["Ga", 0.5023, 0.4992, 0.0083], ["Ga", 0.6685, 0.8283, 0.9976], ["Ga", 0.4978, 0.9935, 0.0004], ["Ga", 0.6659, 0.3261, 0.9993], ["Ga", 0.8369, 0.6634, 0.9984], ["Ga", 0.8359, 0.1625, 0.9981], ["N", 0.1686, 0.6634, 0.0146], ["N", 0.3344, 0.9995, 0.0141], ["N", 0.1669, 0.1648, 0.0143], ["N", 0.3344, 0.4992, 0.0143], ["N", 0.5035, 0.8309, 0.0134], ["N", 0.4993, 0.329, 0.0133], ["N", 0.6712, 0.6634, 0.0146], ["N", 0.8325, 0.9968, 0.0134], ["N", 0.6678, 0.161, 0.0124], ["N", 0.8313, 0.4935, 0.0129], ["N", 0.9996, 0.8293, 0.0145], ["N", 0.9986, 0.3303, 0.0142], ["Ga", 0.1671, 0.6667, 0.0559], ["Ga", 0.3334, 0.9998, 0.0555], ["Ga", 0.1668, 0.1656, 0.0558], ["Ga", 0.3319, 0.5006, 0.0568], ["Ga", 0.501, 0.8332, 0.0552], ["Ga", 0.4997, 0.3304, 0.0562], ["Ga", 0.6699, 0.6691, 0.0564], ["Ga", 0.8332, 0.9998, 0.0551], ["Ga", 0.6673, 0.1654, 0.055], ["Ga", 0.8331, 0.4997, 0.0552], ["Ga", 0.0001, 0.833, 0.0558], ["Ga", 0.9987, 0.3325, 0.0559], ["N", 0.0, 0.5, 0.0693], ["N", 0.1667, 0.8333, 0.0693], ["N", 0.0, 0.0, 0.0693], ["N", 0.1667, 0.3333, 0.0693], ["N", 0.3333, 0.6667, 0.0693], ["N", 0.3333, 0.1667, 0.0693], ["N", 0.5, 0.5, 0.0693], ["N", 0.6667, 0.8333, 0.0693], ["N", 0.5, 0.0, 0.0693], ["N", 0.6667, 0.3333, 0.0693], ["N", 0.8333, 0.6667, 0.0693], ["N", 0.8333, 0.1667, 0.0693], ["Ga", 0.0, 0.5, 0.1113], ["Ga", 0.1667, 0.8333, 0.1113], ["Ga", 0.0, 0.0, 0.1113], ["Ga", 0.1667, 0.3333, 0.1113], ["Ga", 0.3333, 0.6667, 0.1113], ["Ga", 0.3333, 0.1667, 0.1113], ["Ga", 0.5, 0.5, 0.1113], ["Ga", 0.6667, 0.8333, 0.1113], ["Ga", 0.5, 0.0, 0.1113], ["Ga", 0.6667, 0.3333, 0.1113], ["Ga", 0.8333, 0.6667, 0.1113], ["Ga", 0.8333, 0.1667, 0.1113], ["N", 0.1667, 0.6667, 0.125], ["N", 0.3333, 1.0, 0.125], ["N", 0.1667, 0.1667, 0.125], ["N", 0.3333, 0.5, 0.125], ["N", 0.5, 0.8333, 0.125], ["N", 0.5, 0.3333, 0.125], ["N", 0.6667, 0.6667, 0.125], ["N", 0.8333, 1.0, 0.125], ["N", 0.6667, 0.1667, 0.125], ["N", 0.8333, 0.5, 0.125], ["N", 0.0, 0.8333, 0.125], ["N", 1.0, 0.3333, 0.125], ["Ga", 0.1667, 0.6667, 0.1669], ["Ga", 0.3333, 1.0, 0.1669], ["Ga", 0.1667, 0.1667, 0.1669], ["Ga", 0.3333, 0.5, 0.1669], ["Ga", 0.5, 0.8333, 0.1669], ["Ga", 0.5, 0.3333, 0.1669], ["Ga", 0.6667, 0.6667, 0.1669], ["Ga", 0.8333, 1.0, 0.1669], ["Ga", 0.6667, 0.1667, 0.1669], ["Ga", 0.8333, 0.5, 0.1669], ["Ga", 0.0, 0.8333, 0.1669], ["Ga", 1.0, 0.3333, 0.1669], ["N", 0.0, 0.5, 0.1806], ["N", 0.1667, 0.8333, 0.1806], ["N", 0.0, 0.0, 0.1806], ["N", 0.1667, 0.3333, 0.1806], ["N", 0.3333, 0.6667, 0.1806], ["N", 0.3333, 0.1667, 0.1806], ["N", 0.5, 0.5, 0.1806], ["N", 0.6667, 0.8333, 0.1806], ["N", 0.5, 0.0, 0.1806], ["N", 0.6667, 0.3333, 0.1806], ["N", 0.8333, 0.6667, 0.1806], ["N", 0.8333, 0.1667, 0.1806], ["Ga", 0.0, 0.5, 0.2225], ["Ga", 0.1667, 0.8333, 0.2225], ["Ga", 0.0, 0.0, 0.2225], ["Ga", 0.1667, 0.3333, 0.2225], ["Ga", 0.3333, 0.6667, 0.2225], ["Ga", 0.3333, 0.1667, 0.2225], ["Ga", 0.5, 0.5, 0.2225], ["Ga", 0.6667, 0.8333, 0.2225], ["Ga", 0.5, 0.0, 0.2225], ["Ga", 0.6667, 0.3333, 0.2225], ["Ga", 0.8333, 0.6667, 0.2225], ["Ga", 0.8333, 0.1667, 0.2225], ["N", 0.1667, 0.6667, 0.2363], ["N", 0.3333, 1.0, 0.2363], ["N", 0.1667, 0.1667, 0.2363], ["N", 0.3333, 0.5, 0.2363], ["N", 0.5, 0.8333, 0.2363], ["N", 0.5, 0.3333, 0.2363], ["N", 0.6667, 0.6667, 0.2363], ["N", 0.8333, 1.0, 0.2363], ["N", 0.6667, 0.1667, 0.2363], ["N", 0.8333, 0.5, 0.2363], ["N", 0.0, 0.8333, 0.2363], ["N", 1.0, 0.3333, 0.2363], ["H", 0.3333, 1.0, 0.2581], ["H", 0.1667, 0.1667, 0.2581], ["H", 0.3333, 0.5, 0.2581], ["H", 0.5, 0.8333, 0.2581], ["H", 0.6667, 0.6667, 0.2581], ["H", 0.6667, 0.1667, 0.2581], ["H", 0.8333, 0.5, 0.2581], ["H", 0.0, 0.8333, 0.2581], ["H", 1.0, 0.3333, 0.2581], ["N", 0.2952, 0.7264, 0.7191], ["O", 0.3171, 0.2067, 0.6398], ["La", 0.6327, 0.4984, 0.9322], ["N", 0.745, 0.4433, 0.9018], ["O", 0.6353, 0.2932, 0.9596], ["O", 0.4788, 0.6054, 0.7494], ["Al", 0.3874, 0.4614, 0.724], ["O", 0.0502, 0.6614, 0.9091], ["O", 0.2285, 0.3501, 0.8664], ["O", 0.3341, 0.7956, 0.9081], ["Al", 0.6482, 0.8508, 0.8281], ["N", 0.4776, 0.8036, 0.8447], ["Al", 0.1831, 0.641, 0.893], ["O", 0.7621, 0.4304, 0.7708], ["O", 0.5334, 0.1474, 0.7415], ["Al", 0.0503, 0.2788, 0.745], ["Al", 0.4052, 0.1575, 0.7204], ["O", 0.0678, 0.7374, 0.7515], ["Al", 0.0208, 0.1686, 0.9481], ["Al", 0.7234, 0.4414, 0.8641], ["Al", 0.4766, 0.1434, 0.9468], ["La", 0.843, 0.0783, 0.6814], ["O", 0.159, 0.486, 0.9111], ["O", 0.0272, 0.2375, 0.7086], ["La", 0.0979, 0.2296, 0.8238], ["N", 0.0062, 0.5165, 0.6438], ["O", 0.9925, 0.9883, 0.6389], ["N", 0.4517, 0.3402, 0.7245], ["La", 0.5174, 0.3966, 0.6699], ["Al", 0.0101, 0.5176, 0.8356], ["O", 0.7696, 0.2093, 0.7745], ["La", 0.4429, 0.5544, 0.8522], ["N", 0.0301, 0.4318, 0.7508], ["N", 0.0086, 0.9997, 0.9593], ["O", 0.6665, 0.9224, 0.7641], ["N", 0.1745, 0.6011, 0.8546], ["Al", 0.8503, 0.8304, 0.9467], ["O", 0.7495, 0.7901, 0.8483], ["Al", 0.0917, 0.3367, 0.8882], ["Al", 0.1648, 0.9864, 0.947], ["N", 0.9202, 0.2609, 0.8723], ["O", 0.6336, 0.8178, 0.7041], ["N", 0.3289, 0.6644, 0.9586], ["Al", 0.8396, 0.3556, 0.6556], ["O", 0.6246, 0.0525, 0.6887], ["La", 0.5149, 0.9315, 0.7293], ["O", 0.6703, 0.2501, 0.8497], ["N", 0.6795, 0.7977, 0.9591], ["N", 0.0448, 0.8548, 0.8045], ["Al", 0.7925, 0.0689, 0.7838], ["Al", 0.9098, 0.4021, 0.7804], ["O", 0.9694, 0.1361, 0.7704], ["Al", 0.6394, 0.7475, 0.7633], ["La", 0.7724, 0.2545, 0.9166], ["Al", 0.531, 0.2647, 0.832], ["La", 0.8375, 0.5437, 0.7252], ["O", 0.7038, 0.8398, 0.6414], ["Al", 0.3183, 0.8185, 0.9465], ["N", 0.1647, 0.8245, 0.9599], ["Al", 0.6361, 0.2466, 0.7695], ["O", 0.8597, 0.3912, 0.6933], ["N", 0.7973, 0.7539, 0.7489], ["Al", 0.1777, 0.8003, 0.7205], ["La", 0.7939, 0.6579, 0.8104], ["O", 0.1546, 0.3385, 0.9622], ["Al", 0.808, 0.2131, 0.8408], ["La", 0.0032, 0.7997, 0.8775], ["La", 0.2623, 0.588, 0.7689], ["La", 0.8634, 0.0059, 0.8776], ["Al", 0.8521, 0.8303, 0.6525], ["N", 0.7759, 0.0458, 0.8234], ["O", 0.3749, 0.1437, 0.8479], ["O", 0.8676, 0.1738, 0.9583], ["La", 0.5508, 0.7736, 0.9204], ["O", 0.351, 0.5103, 0.6909], ["O", 0.8861, 0.5626, 0.8482], ["N", 0.8581, 0.206, 0.643], ["N", 0.5943, 0.4495, 0.8388], ["La", 0.0467, 0.9585, 0.7588], ["O", 0.2201, 0.1374, 0.7986], ["Al", 0.7539, 0.7598, 0.7108], ["O", 0.2432, 0.881, 0.8469], ["O", 0.4384, 0.1444, 0.6833], ["La", 0.1077, 0.4833, 0.6956], ["O", 0.519, 0.2217, 0.7962], ["O", 0.2783, 0.7749, 0.7963], ["O", 0.4799, 0.9708, 0.64], ["O", 0.8974, 0.8778, 0.6885], ["O", 0.9322, 0.3478, 0.8175], ["O", 0.4711, 0.982, 0.9586], ["O", 0.1541, 0.8318, 0.6404], ["O", 0.0622, 0.1939, 0.9116], ["La", 0.484, 0.7289, 0.6669], ["La", 0.274, 0.1834, 0.8905], ["Al", 0.11, 0.7504, 0.7885], ["O", 0.5008, 0.1579, 0.9098], ["Al", 0.5599, 0.1206, 0.6623], ["N", 0.324, 0.1513, 0.9574], ["O", 0.0204, 0.5103, 0.9602], ["O", 0.8404, 0.8258, 0.9088], ["O", 0.163, 0.9668, 0.9095], ["N", 0.2308, 0.9915, 0.7223], ["Al", 0.0146, 0.6769, 0.6552], ["Al", 0.1929, 0.0059, 0.8284], ["Al", 0.2994, 0.7615, 0.8341], ["O", 0.5028, 0.5615, 0.9012], ["O", 0.6165, 0.7184, 0.8007], ["O", 0.2373, 0.3666, 0.7476], ["O", 0.0133, 0.5748, 0.7991], ["N", 0.6561, 0.3033, 0.6447], ["N", 0.8542, 0.6664, 0.9577], ["Al", 0.0091, 0.6594, 0.9458], ["O", 0.2971, 0.4413, 0.8069], ["N", 0.0863, 0.0433, 0.8553], ["La", 0.468, 0.9973, 0.8742], ["O", 0.8642, 0.6856, 0.6404], ["Al", 0.1745, 0.4997, 0.9489], ["La", 0.1894, 0.0214, 0.6696], ["La", 0.4014, 0.3436, 0.7799], ["O", 0.045, 0.7014, 0.6927], ["O", 0.4908, 0.553, 0.6385], ["O", 0.6654, 0.0115, 0.8984], ["O", 0.7011, 0.597, 0.6945]]}, "structure_after_r2scan": {"lattice_angstrom": [[9.567, 5.524, 0.0], [-9.567, 5.524, 0.0], [0.0, 0.0, 46.682]], "sites_fractional": [["Ga", 0.0036, 0.5029, 0.6035], ["Ga", 0.1701, 0.8416, 0.6011], ["Ga", 0.9997, 0.0023, 0.6002], ["Ga", 0.1627, 0.3315, 0.5946], ["Ga", 0.3329, 0.668, 0.5927], ["Ga", 0.3356, 0.1777, 0.6024], ["Ga", 0.5034, 0.5094, 0.6017], ["Ga", 0.6759, 0.8378, 0.6017], ["Ga", 0.5003, 0.0022, 0.6016], ["Ga", 0.6644, 0.3281, 0.6045], ["Ga", 0.8382, 0.6657, 0.5999], ["Ga", 0.8351, 0.172, 0.6046], ["N", 0.1682, 0.6723, 0.587], ["N", 0.335, 0.0081, 0.5879], ["N", 0.1657, 0.1674, 0.5864], ["N", 0.3316, 0.4993, 0.5863], ["N", 0.5044, 0.8331, 0.5879], ["N", 0.5038, 0.3416, 0.5884], ["N", 0.6728, 0.6711, 0.5872], ["N", 0.8349, 0.0062, 0.5874], ["N", 0.6667, 0.1656, 0.5874], ["N", 0.8332, 0.497, 0.5881], ["N", 0.0021, 0.8358, 0.5864], ["N", 0.0015, 0.339, 0.5867], ["Ga", 0.1636, 0.6668, 0.5449], ["Ga", 0.3338, 0.0015, 0.5461], ["Ga", 0.1667, 0.1648, 0.5447], ["Ga", 0.3343, 0.4988, 0.5438], ["Ga", 0.5037, 0.8365, 0.5451], ["Ga", 0.5018, 0.3342, 0.5466], ["Ga", 0.6683, 0.6676, 0.5457], ["Ga", 0.8337, 0.002, 0.546], ["Ga", 0.6674, 0.1675, 0.5464], ["Ga", 0.832, 0.4984, 0.5464], ["Ga", 0.9998, 0.8334, 0.5453], ["Ga", 0.9976, 0.3336, 0.5452], ["N", 0.0, 0.5, 0.5317], ["N", 0.1667, 0.8333, 0.5317], ["N", 0.0, 0.0, 0.5317], ["N", 0.1667, 0.3333, 0.5317], ["N", 0.3333, 0.6667, 0.5317], ["N", 0.3333, 0.1667, 0.5317], ["N", 0.5, 0.5, 0.5317], ["N", 0.6667, 0.8333, 0.5317], ["N", 0.5, 0.0, 0.5317], ["N", 0.6667, 0.3333, 0.5317], ["N", 0.8333, 0.6667, 0.5317], ["N", 0.8333, 0.1667, 0.5317], ["Ga", 0.0, 0.5, 0.4898], ["Ga", 0.1667, 0.8333, 0.4898], ["Ga", 0.0, 0.0, 0.4898], ["Ga", 0.1667, 0.3333, 0.4898], ["Ga", 0.3333, 0.6667, 0.4898], ["Ga", 0.3333, 0.1667, 0.4898], ["Ga", 0.5, 0.5, 0.4898], ["Ga", 0.6667, 0.8333, 0.4898], ["Ga", 0.5, 0.0, 0.4898], ["Ga", 0.6667, 0.3333, 0.4898], ["Ga", 0.8333, 0.6667, 0.4898], ["Ga", 0.8333, 0.1667, 0.4898], ["N", 0.1667, 0.6667, 0.4761], ["N", 0.3333, 1.0, 0.4761], ["N", 0.1667, 0.1667, 0.4761], ["N", 0.3333, 0.5, 0.4761], ["N", 0.5, 0.8333, 0.4761], ["N", 0.5, 0.3333, 0.4761], ["N", 0.6667, 0.6667, 0.4761], ["N", 0.8333, 1.0, 0.4761], ["N", 0.6667, 0.1667, 0.4761], ["N", 0.8333, 0.5, 0.4761], ["N", 0.0, 0.8333, 0.4761], ["N", 1.0, 0.3333, 0.4761], ["Ga", 0.1667, 0.6667, 0.4341], ["Ga", 0.3333, 1.0, 0.4341], ["Ga", 0.1667, 0.1667, 0.4341], ["Ga", 0.3333, 0.5, 0.4341], ["Ga", 0.5, 0.8333, 0.4341], ["Ga", 0.5, 0.3333, 0.4341], ["Ga", 0.6667, 0.6667, 0.4341], ["Ga", 0.8333, 1.0, 0.4341], ["Ga", 0.6667, 0.1667, 0.4341], ["Ga", 0.8333, 0.5, 0.4341], ["Ga", 0.0, 0.8333, 0.4341], ["Ga", 1.0, 0.3333, 0.4341], ["N", 0.0, 0.5, 0.4204], ["N", 0.1667, 0.8333, 0.4204], ["N", 0.0, 0.0, 0.4204], ["N", 0.1667, 0.3333, 0.4204], ["N", 0.3333, 0.6667, 0.4204], ["N", 0.3333, 0.1667, 0.4204], ["N", 0.5, 0.5, 0.4204], ["N", 0.6667, 0.8333, 0.4204], ["N", 0.5, 0.0, 0.4204], ["N", 0.6667, 0.3333, 0.4204], ["N", 0.8333, 0.6667, 0.4204], ["N", 0.8333, 0.1667, 0.4204], ["Ga", 0.0, 0.5, 0.3785], ["Ga", 0.1667, 0.8333, 0.3785], ["Ga", 0.0, 0.0, 0.3785], ["Ga", 0.1667, 0.3333, 0.3785], ["Ga", 0.3333, 0.6667, 0.3785], ["Ga", 0.3333, 0.1667, 0.3785], ["Ga", 0.5, 0.5, 0.3785], ["Ga", 0.6667, 0.8333, 0.3785], ["Ga", 0.5, 0.0, 0.3785], ["Ga", 0.6667, 0.3333, 0.3785], ["Ga", 0.8333, 0.6667, 0.3785], ["Ga", 0.8333, 0.1667, 0.3785], ["N", 0.1667, 0.6667, 0.3648], ["N", 0.3333, 1.0, 0.3648], ["N", 0.1667, 0.1667, 0.3648], ["N", 0.3333, 0.5, 0.3648], ["N", 0.5, 0.8333, 0.3648], ["N", 0.5, 0.3333, 0.3648], ["N", 0.6667, 0.6667, 0.3648], ["N", 0.8333, 1.0, 0.3648], ["N", 0.6667, 0.1667, 0.3648], ["N", 0.8333, 0.5, 0.3648], ["N", 0.0, 0.8333, 0.3648], ["N", 1.0, 0.3333, 0.3648], ["H", 0.3333, 1.0, 0.3429], ["H", 0.1667, 0.1667, 0.3429], ["H", 0.3333, 0.5, 0.3429], ["H", 0.5, 0.8333, 0.3429], ["H", 0.6667, 0.6667, 0.3429], ["H", 0.6667, 0.1667, 0.3429], ["H", 0.8333, 0.5, 0.3429], ["H", 0.0, 0.8333, 0.3429], ["H", 1.0, 0.3333, 0.3429], ["Ga", 0.0003, 0.4981, 0.0011], ["Ga", 0.1654, 0.8303, 0.0007], ["Ga", 0.9979, 0.9957, 0.0003], ["Ga", 0.1661, 0.3316, 0.0023], ["Ga", 0.3357, 0.6679, 0.9988], ["Ga", 0.3274, 0.1633, 0.998], ["Ga", 0.5019, 0.5002, 0.0078], ["Ga", 0.6673, 0.8293, 0.9974], ["Ga", 0.4963, 0.9935, 0.0001], ["Ga", 0.6647, 0.3262, 0.999], ["Ga", 0.8355, 0.6638, 0.9982], ["Ga", 0.8348, 0.1632, 0.998], ["N", 0.167, 0.6639, 0.0146], ["N", 0.3333, 0.9992, 0.0142], ["N", 0.1654, 0.1654, 0.0143], ["N", 0.3337, 0.4997, 0.0142], ["N", 0.502, 0.8312, 0.0133], ["N", 0.4985, 0.3295, 0.0133], ["N", 0.6704, 0.6642, 0.0146], ["N", 0.8317, 0.9978, 0.0135], ["N", 0.6665, 0.161, 0.0124], ["N", 0.8302, 0.4936, 0.0129], ["N", 0.9987, 0.8302, 0.0145], ["N", 0.998, 0.3311, 0.0142], ["Ga", 0.1669, 0.6668, 0.0557], ["Ga", 0.3332, 0.9996, 0.0554], ["Ga", 0.1665, 0.1656, 0.0556], ["Ga", 0.3318, 0.5007, 0.0565], ["Ga", 0.5008, 0.8333, 0.055], ["Ga", 0.4996, 0.3305, 0.0559], ["Ga", 0.6699, 0.6691, 0.0562], ["Ga", 0.8331, 0.0, 0.0549], ["Ga", 0.6671, 0.1653, 0.0548], ["Ga", 0.8329, 0.4997, 0.055], ["Ga", 0.0, 0.8331, 0.0556], ["Ga", 0.9986, 0.3326, 0.0557], ["N", 0.0, 0.5, 0.0693], ["N", 0.1667, 0.8333, 0.0693], ["N", 0.0, 0.0, 0.0693], ["N", 0.1667, 0.3333, 0.0693], ["N", 0.3333, 0.6667, 0.0693], ["N", 0.3333, 0.1667, 0.0693], ["N", 0.5, 0.5, 0.0693], ["N", 0.6667, 0.8333, 0.0693], ["N", 0.5, 0.0, 0.0693], ["N", 0.6667, 0.3333, 0.0693], ["N", 0.8333, 0.6667, 0.0693], ["N", 0.8333, 0.1667, 0.0693], ["Ga", 0.0, 0.5, 0.1113], ["Ga", 0.1667, 0.8333, 0.1113], ["Ga", 0.0, 0.0, 0.1113], ["Ga", 0.1667, 0.3333, 0.1113], ["Ga", 0.3333, 0.6667, 0.1113], ["Ga", 0.3333, 0.1667, 0.1113], ["Ga", 0.5, 0.5, 0.1113], ["Ga", 0.6667, 0.8333, 0.1113], ["Ga", 0.5, 0.0, 0.1113], ["Ga", 0.6667, 0.3333, 0.1113], ["Ga", 0.8333, 0.6667, 0.1113], ["Ga", 0.8333, 0.1667, 0.1113], ["N", 0.1667, 0.6667, 0.125], ["N", 0.3333, 1.0, 0.125], ["N", 0.1667, 0.1667, 0.125], ["N", 0.3333, 0.5, 0.125], ["N", 0.5, 0.8333, 0.125], ["N", 0.5, 0.3333, 0.125], ["N", 0.6667, 0.6667, 0.125], ["N", 0.8333, 1.0, 0.125], ["N", 0.6667, 0.1667, 0.125], ["N", 0.8333, 0.5, 0.125], ["N", 0.0, 0.8333, 0.125], ["N", 1.0, 0.3333, 0.125], ["Ga", 0.1667, 0.6667, 0.1669], ["Ga", 0.3333, 1.0, 0.1669], ["Ga", 0.1667, 0.1667, 0.1669], ["Ga", 0.3333, 0.5, 0.1669], ["Ga", 0.5, 0.8333, 0.1669], ["Ga", 0.5, 0.3333, 0.1669], ["Ga", 0.6667, 0.6667, 0.1669], ["Ga", 0.8333, 1.0, 0.1669], ["Ga", 0.6667, 0.1667, 0.1669], ["Ga", 0.8333, 0.5, 0.1669], ["Ga", 0.0, 0.8333, 0.1669], ["Ga", 1.0, 0.3333, 0.1669], ["N", 0.0, 0.5, 0.1806], ["N", 0.1667, 0.8333, 0.1806], ["N", 0.0, 0.0, 0.1806], ["N", 0.1667, 0.3333, 0.1806], ["N", 0.3333, 0.6667, 0.1806], ["N", 0.3333, 0.1667, 0.1806], ["N", 0.5, 0.5, 0.1806], ["N", 0.6667, 0.8333, 0.1806], ["N", 0.5, 0.0, 0.1806], ["N", 0.6667, 0.3333, 0.1806], ["N", 0.8333, 0.6667, 0.1806], ["N", 0.8333, 0.1667, 0.1806], ["Ga", 0.0, 0.5, 0.2225], ["Ga", 0.1667, 0.8333, 0.2225], ["Ga", 0.0, 0.0, 0.2225], ["Ga", 0.1667, 0.3333, 0.2225], ["Ga", 0.3333, 0.6667, 0.2225], ["Ga", 0.3333, 0.1667, 0.2225], ["Ga", 0.5, 0.5, 0.2225], ["Ga", 0.6667, 0.8333, 0.2225], ["Ga", 0.5, 0.0, 0.2225], ["Ga", 0.6667, 0.3333, 0.2225], ["Ga", 0.8333, 0.6667, 0.2225], ["Ga", 0.8333, 0.1667, 0.2225], ["N", 0.1667, 0.6667, 0.2363], ["N", 0.3333, 1.0, 0.2363], ["N", 0.1667, 0.1667, 0.2363], ["N", 0.3333, 0.5, 0.2363], ["N", 0.5, 0.8333, 0.2363], ["N", 0.5, 0.3333, 0.2363], ["N", 0.6667, 0.6667, 0.2363], ["N", 0.8333, 1.0, 0.2363], ["N", 0.6667, 0.1667, 0.2363], ["N", 0.8333, 0.5, 0.2363], ["N", 0.0, 0.8333, 0.2363], ["N", 1.0, 0.3333, 0.2363], ["H", 0.3333, 1.0, 0.2581], ["H", 0.1667, 0.1667, 0.2581], ["H", 0.3333, 0.5, 0.2581], ["H", 0.5, 0.8333, 0.2581], ["H", 0.6667, 0.6667, 0.2581], ["H", 0.6667, 0.1667, 0.2581], ["H", 0.8333, 0.5, 0.2581], ["H", 0.0, 0.8333, 0.2581], ["H", 1.0, 0.3333, 0.2581], ["N", 0.2931, 0.7259, 0.7183], ["O", 0.3158, 0.2094, 0.6398], ["La", 0.6304, 0.4969, 0.9311], ["N", 0.7395, 0.4396, 0.9011], ["O", 0.6324, 0.2914, 0.9597], ["O", 0.4766, 0.6043, 0.7499], ["Al", 0.3853, 0.4614, 0.7244], ["O", 0.0467, 0.6625, 0.909], ["O", 0.2258, 0.3514, 0.8663], ["O", 0.3304, 0.7954, 0.9079], ["Al", 0.6443, 0.8512, 0.8281], ["N", 0.4737, 0.8033, 0.8445], ["Al", 0.1786, 0.6415, 0.8926], ["O", 0.7574, 0.4305, 0.7708], ["O", 0.5322, 0.1469, 0.741], ["Al", 0.0464, 0.2786, 0.745], ["Al", 0.4041, 0.1575, 0.7204], ["O", 0.0679, 0.7398, 0.7513], ["Al", 0.0182, 0.1695, 0.9479], ["Al", 0.7186, 0.4404, 0.8634], ["Al", 0.473, 0.1429, 0.9468], ["La", 0.8409, 0.0784, 0.6817], ["O", 0.1536, 0.4859, 0.9108], ["O", 0.0248, 0.2348, 0.7087], ["La", 0.095, 0.232, 0.8235], ["N", 0.007, 0.5188, 0.6434], ["O", 0.9912, 0.9877, 0.6393], ["N", 0.4475, 0.3388, 0.7246], ["La", 0.5154, 0.3979, 0.6708], ["Al", 0.0058, 0.5186, 0.8353], ["O", 0.7662, 0.2099, 0.7746], ["La", 0.4419, 0.5557, 0.8514], ["N", 0.0257, 0.4314, 0.7506], ["N", 0.0052, 0.0003, 0.9592], ["O", 0.6618, 0.9217, 0.7646], ["N", 0.1699, 0.602, 0.8543], ["Al", 0.8462, 0.8306, 0.9464], ["O", 0.7451, 0.7904, 0.8484], ["Al", 0.0885, 0.3371, 0.8879], ["Al", 0.1613, 0.987, 0.9468], ["N", 0.917, 0.2613, 0.872], ["O", 0.6317, 0.8167, 0.7045], ["N", 0.3249, 0.6648, 0.9585], ["Al", 0.8413, 0.3572, 0.6556], ["O", 0.6233, 0.0526, 0.6886], ["La", 0.5115, 0.9304, 0.7296], ["O", 0.6659, 0.2488, 0.8495], ["N", 0.6763, 0.7991, 0.959], ["N", 0.043, 0.8567, 0.8044], ["Al", 0.7884, 0.0693, 0.7838], ["Al", 0.9057, 0.4025, 0.7804], ["O", 0.9643, 0.1353, 0.7701], ["Al", 0.6371, 0.7477, 0.7637], ["La", 0.7674, 0.2515, 0.9157], ["Al", 0.527, 0.2629, 0.8314], ["La", 0.8396, 0.5452, 0.7256], ["O", 0.7027, 0.8396, 0.6416], ["Al", 0.3148, 0.8189, 0.9461], ["N", 0.1615, 0.8251, 0.9598], ["Al", 0.6327, 0.2462, 0.7692], ["O", 0.8611, 0.3932, 0.693], ["N", 0.796, 0.7545, 0.7497], ["Al", 0.1767, 0.8011, 0.7202], ["La", 0.7924, 0.6602, 0.8101], ["O", 0.1526, 0.3396, 0.9622], ["Al", 0.8046, 0.2137, 0.8404], ["La", 0.0003, 0.8007, 0.8766], ["La", 0.2579, 0.5876, 0.769], ["La", 0.86, 0.0061, 0.8771], ["Al", 0.8507, 0.8306, 0.6532], ["N", 0.7723, 0.0461, 0.8235], ["O", 0.3705, 0.1422, 0.8471], ["O", 0.866, 0.1755, 0.9584], ["La", 0.5476, 0.7734, 0.9198], ["O", 0.3516, 0.5095, 0.691], ["O", 0.8818, 0.5631, 0.8481], ["N", 0.863, 0.2094, 0.643], ["N", 0.5894, 0.4477, 0.8381], ["La", 0.0473, 0.9619, 0.759], ["O", 0.2183, 0.1401, 0.7982], ["Al", 0.753, 0.7602, 0.7115], ["O", 0.2391, 0.8808, 0.8467], ["O", 0.4387, 0.1469, 0.6832], ["La", 0.1097, 0.4846, 0.6963], ["O", 0.5146, 0.2192, 0.7957], ["O", 0.2751, 0.7756, 0.7962], ["O", 0.4817, 0.9736, 0.6398], ["O", 0.8953, 0.8802, 0.6892], ["O", 0.9278, 0.3487, 0.8173], ["O", 0.4671, 0.9814, 0.9588], ["O", 0.1553, 0.8338, 0.6405], ["O", 0.0585, 0.1951, 0.9115], ["La", 0.4805, 0.729, 0.6679], ["La", 0.2721, 0.1834, 0.8894], ["Al", 0.1072, 0.7513, 0.7884], ["O", 0.4957, 0.1549, 0.9099], ["Al", 0.5599, 0.1223, 0.6624], ["N", 0.3204, 0.1503, 0.9578], ["O", 0.0183, 0.5118, 0.9602], ["O", 0.8354, 0.8246, 0.9087], ["O", 0.1581, 0.9677, 0.9095], ["N", 0.2303, 0.9917, 0.7217], ["Al", 0.0154, 0.6788, 0.6553], ["Al", 0.1912, 0.0076, 0.828], ["Al", 0.2954, 0.7615, 0.834], ["O", 0.4998, 0.56, 0.9011], ["O", 0.6126, 0.718, 0.8009], ["O", 0.2336, 0.3688, 0.7474], ["O", 0.0086, 0.5759, 0.7988], ["N", 0.6571, 0.3045, 0.6447], ["N", 0.852, 0.6678, 0.9577], ["Al", 0.0059, 0.66, 0.9456], ["O", 0.2949, 0.4437, 0.8068], ["N", 0.0849, 0.0448, 0.8552], ["La", 0.4665, 0.9977, 0.8733], ["O", 0.8651, 0.6878, 0.6405], ["Al", 0.1708, 0.4997, 0.9484], ["La", 0.1884, 0.0235, 0.6705], ["La", 0.4042, 0.3499, 0.7801], ["O", 0.0444, 0.7045, 0.6926], ["O", 0.4877, 0.5532, 0.6385], ["O", 0.6613, 0.0105, 0.8984], ["O", 0.7018, 0.5988, 0.6947]]}, "definitions": "The barrier for holes is the channel's valence edge less the insulator's, and that for electrons is the insulator's conduction edge less the channel's. By our own rule, the glass's valence edge passes over one filled level for every 20 anions, which in oxides usually puts it 0.2 to 0.7 eV under the highest, and with nitrogen can put it further. Its conduction edge passes over up to as many empty levels that are spread over fewer than ten atoms.", "run_times": ["r²SCAN and HSE06 on the channel's crystal (4 atoms): 11 s on 16 vCPUs (Intel Xeon).", "melt, quench and vibrations of the glass with PET-MAD, 6 runs (115 atoms): 1,053 to 2,786 s each on 4 vCPUs (AMD EPYC, Intel Xeon).", "r²SCAN relaxation of the glass in the DFT code, 6 runs (115 atoms): 162 to 498 s each on 16 vCPUs (AMD EPYC, Intel Xeon).", "levels of the glass in the DFT code, once with HSE06 and twice with dielectric-dependent PBE0, 6 runs (115 atoms): 382 to 1,096 s each on 16 vCPUs (AMD EPYC, Intel Xeon).", "melt and quench of the insulator on the channel with PET-MAD, 10 runs (291 atoms): 947 to 2,076 s each on 16 vCPUs (AMD EPYC).", "r²SCAN relaxation of the stack in the DFT code, 10 runs (381 atoms): 476 to 1,132 s each on 16 vCPUs (Intel Xeon)."]}